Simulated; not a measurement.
{"formula": "Y9Mg4Co", "space_group": "P6_3/mmc", "property": "magnetic moments under pressure", "method": {"name": "r²SCAN, from cells of slightly less and more volume with the shape and atoms relaxed, at 0 K", "program": "dft", "known_error": "In our tests of r²SCAN on three strongly magnetic metals, the net moment's fall with pressure was within 12% of the measured one in two of them, but three times too small in YFe₂, and in 29 crystals whose d ln m/d ln V was 1 or more, another meta-GGA found no magnetic order in half, and typically differed by a factor of two in the rest."}, "notes": ["The remaining notes are on the crystal's structure and ground state.", "r²SCAN can give a metal moments that are too large, or that the real one lacks, and can choose the wrong order."], "structure": {"cell": {"a": 9.723, "c": 9.688}, "sites": [["Y", "6h", 0.5429, 0.0858, 0.25], ["Y", "12k", 0.2113, 0.4226, 0.0641], ["Mg", "2a", 0, 0, 0], ["Mg", "6h", 0.8927, 0.7854, 0.25], ["Co", "2c", "1/3", "2/3", 0.25]], "relaxed_in": "r²SCAN", "starting_structure": "a calculated one from the Open Quantum Materials Database"}, "values": {"log_moment_slope_with_log_volume": 3.72, "hydrostatic_bulk_modulus_GPa": 44.8}, "ground_state": {"method": "r²SCAN", "program": "dft", "energy_above_hull_meV_per_atom": 0, "magnetic_order": "ferrimagnetic"}, "notes_on_the_results": {"notes": ["With 2% less and more volume (steps of 0.02 in ln V), and the shape and atoms relaxed, in the same magnetic order, the pressure changes by +0.93 and −0.86 GPa, which is a bulk modulus of 44.8 GPa. Each 1% of volume changes a by 0.35% and c by 0.31%.", "The integral of the spin density's size, which is 0.20 μB per atom, changes by −7.20% when squeezed and by +7.67% when stretched, so d ln m/d ln V is 3.72. The net moment changes by −0.047 and +0.045 μB per formula unit."]}, "run_times": {"this_property": ["r²SCAN relaxation in a fixed cell, 8 runs (28 atoms, 5×5×5 k-mesh, spin-polarised): from 66 s (1 step) to 5.0 min (3 steps) on 16 vCPUs (Intel Xeon), summing to 24 min."]}}